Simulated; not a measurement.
{"formula": "VTe4O12", "space_group": "P1", "property": "magnetic ordering temperature, exchange couplings and magnons", "method": {"name": "r²SCAN fit to collinear orders' energies, with a classical Monte Carlo", "program": "The DFT code and UppASD 6.0.2", "known_error": "On insulators in our tests, it came within a quarter of the measured ordering temperature for 8 of 17, and was mostly too high."}, "notes": ["These values belong to the calculated collinear order, which may well not be the real one, and another order would have others.", "The couplings are from the energies of collinear orders, with the relaxed crystal held. 14 runs were made, in cells of up to 34 atoms. The k-meshes have 45 to 50 points.", "The Curie–Weiss temperature is much rougher than an ordering temperature, and can have the wrong sign where couplings compete.", "A coupling's neighbours are the number of such pairs that an atom of its first site has, on average.", "With the same couplings, quantum spins S would have mean-field and Curie–Weiss temperatures (S + 1)/S times as large as these classical ones.", "The values leave out spin–orbit coupling.", "The remaining notes are on the crystal's structure and ground state.", "r²SCAN can choose the wrong magnetic order, or give one to a crystal that really has none."], "caution": "Some of these results are doubtful; see the notes after them.", "structure": {"cell": {"a": 5.029, "b": 5.789, "c": 8.09, "alpha": 77.93, "beta": 89.1, "gamma": 88.07}, "sites": [["V", "1a", 0.001, 0.0076, -0.0023], ["Te", "1a", 0.035, 0.3135, 0.6643], ["Te", "1a", 0.065, 0.4005, 0.2233], ["Te", "1a", 0.5016, 0.8499, 0.2148], ["Te", "1a", 0.4972, 0.7753, 0.6625], ["O", "1a", 0.1363, 0.2911, 0.9004], ["O", "1a", 0.1891, 0.0296, 0.2448], ["O", "1a", 0.1837, 0.6293, 0.6065], ["O", "1a", 0.3095, 0.8229, 0.0106], ["O", "1a", 0.322, 0.1381, 0.5961], ["O", "1a", 0.3636, 0.5389, 0.3091], ["O", "1a", 0.6392, 0.8539, 0.4345], ["O", "1a", 0.6993, 0.1201, 0.1062], ["O", "1a", 0.7066, 0.4679, 0.7091], ["O", "1a", 0.8156, 0.6999, 0.1389], ["O", "1a", 0.8848, 0.0052, 0.7862], ["O", "1a", 0.888, 0.3413, 0.4339]], "relaxed_in": "r²SCAN", "starting_structure": "a calculated one from the Alexandria database"}, "values": {"neel_temperature_K": 2.0, "mean_field_temperature_K": 4.9, "curie_weiss_temperature_K": -0.86, "model_keeps_the_order": true, "magnon_bandwidth_meV": 3.6, "fastest_magnon_speed_km_per_s": 1.8, "mean_spins_with_what_they_induce_μB": {"V": 1.0}, "chief_couplings": [{"pair": "V–V", "distance_Å": 5.03, "neighbours": 2, "spins": "parallel", "J_meV": 0.26}, {"pair": "V–V", "distance_Å": 7.54, "neighbours": 2, "spins": "opposed", "J_meV": -0.38}]}, "ground_state": {"method": "r²SCAN", "program": "dft", "energy_above_hull_meV_per_atom": 120, "magnetic_order": "antiferromagnetic", "kind_of_order_is_decided_in_this_method": false}, "notes_on_the_results": {"notes": ["They are fitted to E = −Σ J e·e over pairs of unit vectors, so a positive J favours parallel spins. There are 5 couplings, out to 8.9 Å, which take in those of longer bonds. Of the couplings, 3 are too small to tell from none, and taken as none. The fit has no separate term for one bond within that reach, at 7.80 Å, so its coupling is either missing or taken in by others. The fit misses the energies by 0.06 meV per spin, where those energies span 1.3 meV per spin. So large a misfit could hide weak couplings that matter, so the results are rough.", "All of one atom's couplings add up to: V +1.28 meV. In such a sum each counts as positive where it favours this order. In the model, parallel spins lie 0.75 meV per spin above this order, with the structure held.", "In the model this order is stable against every small turn, so no spiral, canting or other order lies lower.", "In one direction its order has next to no stiffness, since its layers or chains are hardly coupled or since couplings cancel, and a lone layer or chain of such spins never quite orders. So the Monte Carlo's figure is only an estimate: the temperature at which the order spreads across the finite sample that was simulated, or across one of its layers. Whether and where the real crystal orders would depend on its anisotropy and on quantum fluctuations, which are left out.", "The magnons are from linear spin-wave theory without anisotropy. The long waves' speed in the slowest direction couldn't be settled.", "The remaining notes are on the crystal's structure and ground state.", "The magnetic order is undecided, since the lowest states are too close to rank with confidence.", "The gap depends on the order: in r²SCAN and on the same k-points, another state, with a net moment of 1.0 μB per formula unit, has a gap that is 0.12 eV narrower.", "Without a U, the gap in r²SCAN of a compound with moments on an open d shell can be several times too narrow."]}, "run_times": {"this_property": ["r²SCAN single point, 14 runs (34 atoms, spin-polarised): from 18 s (48 k-points) to 44 s (50 k-points) on 16 vCPUs (AMD EPYC), summing to 7.1 min.", "UppASD, classical Heisenberg Monte Carlo temperature scan with the model's ground state and spin waves (2 spins and 4 couplings per cell, supercells of some thousands of spins): 25 s on 16 vCPUs (AMD EPYC).", "Together these used 2.0 vCPU-hours."]}}